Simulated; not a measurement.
{"formula": "C14H15N3O4", "space_group": "P-1", "property": "refractive index and optical absorption", "method": {"name": "r²SCAN+rVV10 by independent particles, moved to HSE06's gap, without excitons, local fields, phonons or spin–orbit coupling", "program": "dft", "known_error": "In our tests on three crystals of molecules or rare-gas atoms the refractive index was 6 to 9% too high, partly because their relaxed cells are denser than the measured ones."}, "notes": ["Local fields, which are strong in a molecule or a molecular ion, would lower the index most along its bonds, and can halve the birefringence, though they hardly changed a carbonate's.", "The onsets rest on HSE06's gap, which is too narrow in such crystals, and leave out excitons, which lower a real edge and so take back much of that error, or reverse it. In our two tests, that gap lay 0.3 and 0.4 eV above the measured edge of absorption.", "Coordinates of k are in the reciprocal axes of the conventional cell."], "caution": "The crystal's structure or ground state is in some doubt; see the notes after the results.", "values": {"refractive_index_at_long_wavelengths": 1.9, "electronic_permittivity": 3.62, "refractive_index_at_589_nm": 2.08, "refractive_index_at_589_nm_by_polarisation": {"at 13° from c": 1.54, "nearly perpendicular to the bc plane": 1.91, "at 23° from b": 2.63}, "birefringence_at_long_wavelengths": 0.739, "birefringence_at_589_nm": 1.087, "abbe_number": null, "onset_of_direct_absorption_at_1_per_μm_eV": 2.63, "onset_above_band_gap_eV": 0.01, "onset_of_direct_absorption_at_10_per_μm_eV": 2.65, "direct_absorption_at_589_nm_per_μm": 0, "efficiency_of_an_ideal_solar_cell_0.5_μm_thick_by_direct_absorption_percent": 10.0}, "structure": {"cell": {"a": 6.38, "b": 7.826, "c": 13.534, "alpha": 79.65, "beta": 78.41, "gamma": 75.22}, "sites": [["C", "2i", 0.011, 0.1415, 0.0962], ["C", "2i", 0.0123, 0.0421, 0.3618], ["C", "2i", 0.0907, 0.1878, 0.8194], ["C", "2i", 0.088, 0.2776, 0.5552], ["C", "2i", 0.0917, 0.2047, 0.3129], ["C", "2i", 0.1472, 0.3523, 0.7715], ["C", "2i", 0.1301, 0.8251, 0.145], ["C", "2i", 0.1703, 0.882, 0.3714], ["C", "2i", 0.1794, 0.9887, 0.1021], ["C", "2i", 0.207, 0.9635, 0.6034], ["C", "2i", 0.2086, 0.868, 0.8672], ["C", "2i", 0.2564, 0.0304, 0.8272], ["C", "2i", 0.2566, 0.1263, 0.5609], ["C", "2i", 0.2649, 0.3234, 0.0263], ["H", "2i", 0.1261, 0.4059, 0.5239], ["H", "2i", 0.2289, 0.6331, 0.6819], ["H", "2i", 0.2543, 0.465, 0.0023], ["H", "2i", 0.2349, 0.5797, 0.1892], ["H", "2i", 0.3211, 0.3544, 0.7492], ["H", "2i", 0.3378, 0.8445, 0.6089], ["H", "2i", 0.3418, 0.8831, 0.3439], ["H", "2i", 0.3354, 0.7461, 0.87], ["H", "2i", 0.3496, 0.9929, 0.0753], ["H", "2i", 0.3446, 0.2497, 0.9625], ["H", "2i", 0.3559, 0.2763, 0.0899], ["H", "2i", 0.3555, 0.5295, 0.3798], ["H", "2i", 0.4258, 0.0367, 0.7977], ["H", "2i", 0.4242, 0.1381, 0.5332], ["H", "2i", 0.3948, 0.362, 0.325], ["O", "2i", 0.0434, 0.3054, 0.0582], ["O", "2i", 0.2911, 0.1988, 0.2885], ["O", "2i", 0.2979, 0.6821, 0.1523], ["O", "2i", 0.4698, 0.4275, 0.3566], ["N", "2i", 0.0048, 0.5058, 0.2465], ["N", "2i", 0.0625, 0.6434, 0.7042], ["N", "2i", 0.1237, 0.7251, 0.4117]], "relaxed_in": "r²SCAN+rVV10", "starting_structure": "a measured one from the Crystallography Open Database"}, "ground_state": {"method": "r²SCAN+rVV10", "program": "dft", "energy_above_hull_meV_per_atom": 230, "magnetic_order": "none"}, "notes_on_the_results": {"notes": ["Every transition is moved up by 0.67 eV, which makes the least direct gap 2.63 eV, as in HSE06. That is also its band gap, to within 0.02 eV.", "The transition across r²SCAN+rVV10's least direct gap, at the zone-boundary point k = (0.5, 0.5, 0.5), is allowed: its Kane energy 2|p|²/m is 1.35 eV, as a mean over polarisations.", "Some polarisation reaches 1 per μm at 2.63 eV, and at 3.61 eV all of them do, a spread of 0.98 eV. The first polarisation lies at 23° from b and the last at 10° from a, 78° apart.", "Up to 10 eV, the mean ε₂, smoothed by 0.1 eV, has 7 peaks, of which the lowest in energy and the most prominent are 2.9 at 3.0 eV, 2.2 at 3.8 eV, 2.8 at 5.1 eV and 3.3 at 5.8 eV.", "The mean index rises by 0.3861 from 656 to 486 nm, for an Abbe number of 2.8, which doesn't count, since the crystal absorbs at or near those wavelengths.", "Sunlight (AM1.5G) offers 4.8 mA/cm² above the band gap of 2.62 eV, of which a film 500 nm thick on a mirror, with no reflection at its front, absorbs 4.7. With only the radiative loss of a perfect absorber with that gap, a film's efficiency would be 10.0%.", "The remaining notes are on the crystal's structure and ground state.", "Its volume ends 6% smaller than in the measured structure from which it began. The calculation leaves out thermal and zero-point expansion.", "In our tests on crystals of molecules, so narrow a gap in r²SCAN+rVV10 was typically 25 to 40% narrower than HSE06's, which may itself be too narrow."]}, "run_times": {"this_property": ["HSE06 single point with band energies (72 atoms, 18 k-points, bands at 7 k-points): 78 s on 32 vCPUs (Intel Xeon).", "r²SCAN+rVV10 single point with independent-particle optics (72 atoms, 30 k-points, 272 bands, k·p interpolation between the k-points): 80 s on 16 vCPUs (Intel Xeon).", "r²SCAN+rVV10 single point with independent-particle optics (72 atoms, 30 k-points, 1 k-point for the optics, 91 empty bands): 61 s on 16 vCPUs (Intel Xeon).", "Together these used 79 vCPU-minutes."]}}